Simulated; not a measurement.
{"property": "capture of carriers at a defect's level", "host": "Hf₀.₅Zr₀.₅O₂ in hafnia's polar orthorhombic form, with Hf and Zr in alternate (001) planes", "formula": "HfZrO4", "space_group": "Pc", "defect": "F on a site of O next to an interstitial O", "symbol": "F_O–O_i", "level": "(-1/-2)", "lies_on": "site 1 of O's 4 kinds (1 Hf and 2 Zr at a mean 2.11 Å in the crystal)", "series": ["Capture at the levels of F_O–O_i in Hf₀.₅Zr₀.₅O₂ in hafnia's polar orthorhombic form, with Hf and Zr in alternate (001) planes", "Capture at the (-1/-2) level of F_O in Hf₀.₅Zr₀.₅O₂ in hafnia's polar orthorhombic form, with Hf and Zr in alternate (001) planes, alone and with a neighbouring defect", "Capture at the (-1/-2) level of O_i in Hf₀.₅Zr₀.₅O₂ in hafnia's polar orthorhombic form, with Hf and Zr in alternate (001) planes, alone and with a neighbouring defect"], "method": "Every value is calculated by DFT, and not measured, in our plane-wave PAW DFT code. Each is under its method's name: the screened hybrid HSE06; DD-r²SCAN, which is r²SCAN with a share of 1/ε∞ = 0.205 of unscreened exact exchange; the middle-range hybrid HISS; or plain r²SCAN, whose gap is too narrow. The cell has 144 sites, on r²SCAN's lattice, with one mean-value k-point and smooth cutoffs centred on 510 eV (HSE06 and HISS) and 570 eV (DD-r²SCAN and r²SCAN). Each charge's start came from a search of many sites, shapes and spins in r²SCAN and HSE06, on an earlier build. HSE06 relaxed those starts. To find two states that a downhill path joins, one charge's structure is then given the other charge and relaxed. Each method relaxed both states at those spins, and followed each along the line through the minima, with closed shells kept unpolarised. Lower electronic states were searched for at both minima's structures, and not at the other points. The points take a looser SCF tolerance than the default, which moved a test's energy by under 0.2 meV. Where the carrier leaves its orbital on the defect, the difference of the two curves is extended as a straight line. Levels have Kumagai and Oba's correction (Phys. Rev. B 89, 195205), and count from that method's own band edges. The ions beyond the cell are added, as a second vibration that a point charge displaces, to the relaxation energies, Huang–Rhys factors, light, barriers and cross-sections. Cross-sections follow Alkauskas, Yan and Van de Walle (Phys. Rev. B 90, 075202), on each method's anharmonic curves. All take HSE06's electron–phonon coupling with the bands within 26 meV of the edge, uncorrected for the cell's charge, and a point charge's Sommerfeld factor at HSE06's harmonic mean mass. That analysis is by our own code. There is no spin–orbit coupling, dispersion term, vibrational entropy or narrowing of the gap by vibrations.", "lab_check": {"result": "This kind missed most of the marks that were set before it was compared with measurements. Only its levels passed. The figures are HSE06's, mostly for Si, Ge and GaN, and no gate oxide or silicon nitride was checked.", "levels": "Passed in HSE06 and DD-r²SCAN, and missed in the other two. 55 of 57 were found, and missed by 0.13 eV on average (10% of the gap), and by up to 0.67. DD-r²SCAN's missed by 0.13, HISS's by 0.18 and r²SCAN's by 0.28. Differences within a host missed by 0.14 eV, which is 90% of their mean size, though those over 0.2 eV had the right sign in 93% of pairs. The only three in oxides (Ga₂O₃ and ZnO) were all about 0.4 eV too shallow (34 to 71% of their depth). HSE06's gaps of GaN and AlN are 8% too narrow, and the other hybrids' 5 to 16% too wide. Oxides' gaps may be further off.", "relaxation_energies": "Missed. 20 were too large by 0.17 eV on average (53% of the measured mean), as an offset and not a factor, and the other hybrids' were larger still. In GaN about 0.07 eV of that comes from how the measured ones are defined. Changes within a host were good to 28%, and those over 0.1 eV had the right sign in 96% of pairs. Ten phonon energies were 37% too low, largely as they leave out the ions beyond the cell.", "light": "Missed. All 16 energies were too low, by 0.45 eV on average (17%; DD-r²SCAN's missed by 12% and HISS's by 11%) and by up to 1.3 in ZnO, though changes over 0.2 eV within a host all had the right sign. Ten widths in GaN were within 11% on average, but their order was unreliable.", "cross_sections": "Missed badly. 30 of 44 got a value. The 16 that release under three times their relaxation energy were off by a median factor of 10, and by up to 10⁵. The other 14 were off by a median factor of about 6,000, and by up to 10¹⁰ or more, nearly all too low, as were all 7 at attractive centres.", "barriers": "Missed. The cross-sections' own had a value for only 11, which missed by 0.02 eV on average, or as much as their size. Of the 16 classical barriers on the curves, 8 were under 0.1 eV, and the rest were 0.12 to 2.3 eV. So a high barrier or a small cross-section here doesn't show that the real capture is slow."}, "known_error": "A random sample, of 69 levels of 25 defects, was repeated in HSE06 in a cell about twice as large, at one k-point. In gaps over 2 eV the levels moved by 0.3% of the gap on average, the relaxation energies by 1.5% of their mean and the barriers by 5% of theirs. In narrower gaps those were 1.3%, 7% and 27%, the last mostly in a few cases. Cross-sections typically moved under twofold, but at worst by over 10⁵ (in Ge). By the later, fuller set of those repeats, about one in nine distances between the minima, and one in seven Huang–Rhys factors, moved by 10% or more. Searching 26 crossings in all coordinates changed their barriers by about 20% of their mean, and lowered 5 by over 0.1 eV. In a small cell, VASP's HSE06 repeated 172 sums of the two relaxation energies to 0.3% of their mean in the wider gaps, and to 0.5% in the narrower. In one more it ended in another electronic state, and was 55% higher. A barrier that rests on an extended curve is rough. Searching 61 defects again, with three times the random moves, found a lower state at 7 of their 183 stable charges (4%).", "definitions": "Q is the mass-weighted distance along the straight line from the higher charge's minimum (x = 0) to the lower's (x = 1). A charge's relaxation energy is its energy at the other's structure above its own minimum. Its phonon energy is from the cell's curvature along Q about that minimum, and its Huang–Rhys factor counts the phonons in its relaxation. A barrier on the curves is the least classical energy at which the two states meet, with the carrier at its band's edge. Tunnelling or a crossing off the line can make a real activation energy far lower, and a repulsive centre's field adds to it. Marcus's is (released − λ)²/4λ, for the mean relaxation energy λ, where the two are within twofold. A capture is inverted if it releases more than the final charge's relaxation energy. Light's energies are vertical ones, between the level and that band's edge. They're given where they lie in the gap and both charges keep the carrier on the defect, and don't show that it glows. A width is at half height, for a Gaussian. It takes one vibration along the line for all those in the cell, and so is narrower than they would give wherever soft and stiff ones both take part. A cross-section is for direct capture by many phonons alone, into one final structure, and is the coefficient over √(3kT/m), with the density-of-states mass. It leaves out capture through excited or hydrogen-like states, other vibrations, Auger capture and light, so a real one can be far larger. The carrier is taken to be in its band, though many oxides trap holes by themselves. A host's atom between the sites, with an empty site beside it, has sometimes just swung aside by about 1 Å, with its bonds whole. A small v is a vacancy.", "notes_with_values_in_HSE06_unless_they_name_another_method": ["In this host HSE06 traps a hole with no defect, about 0.35 eV from its band's edge. So a defect binds one only by as much as its level is deeper than that.", "Some of these results are doubtful; see the notes after them."], "band_gap_eV": {"HSE06": 5.62, "DD-r²SCAN": 6.33, "HISS": 6.49, "r²SCAN": 4.47}, "level_above_valence_band_eV": {"HSE06": 5.41, "DD-r²SCAN": 5.79, "HISS": 6.13, "r²SCAN": 4.52}, "distance_between_the_minima_u½Å": {"HSE06": 2.51, "DD-r²SCAN": 2.61, "HISS": 1.76, "r²SCAN": 2.21}, "longest_move_of_an_atom_Å": {"HSE06": 0.19, "DD-r²SCAN": 0.2, "HISS": 0.18, "r²SCAN": 0.16}, "part_of_each_relaxation_energy_from_ions_beyond_the_cell_eV": 0.29, "states": [{"charge": -1, "net_spin_μB": 0, "structure_in_HSE06": "One F lies between the sites, with 1 Hf at 2.16 Å, 8 O at 2.23 to 2.70 Å and 3 Zr at 2.28 to 2.76 Å. Of the host's other atoms, these have drawn together: Hf–O from 3.28 to 2.26 Å. Only an atom's twelve nearest neighbours are counted, and others may be as near as the last.", "relaxation_energy_eV": {"HSE06": 0.98, "DD-r²SCAN": 1.06, "HISS": 1.0, "r²SCAN": 0.83}, "phonon_energy_meV": {"HSE06": 31, "DD-r²SCAN": 31, "HISS": 45, "r²SCAN": 31}, "Huang_Rhys_factor": {"HSE06": 26.0, "DD-r²SCAN": 28.0, "HISS": 19.0, "r²SCAN": 21.0}}, {"charge": -2, "net_spin_μB": 1, "structure_in_HSE06": "One F lies between the sites, with 1 Hf at 2.18 Å, 3 Zr at 2.19 to 2.75 Å and 8 O at 2.26 to 2.68 Å. Of the host's other atoms, these have drawn together: Hf–O from 3.28 to 2.27 Å. Only an atom's twelve nearest neighbours are counted, and others may be as near as the last.", "relaxation_is_a_rough_one_from_an_extended_curve_in": "HSE06, DD-r²SCAN, HISS and r²SCAN", "relaxation_energy_eV": {"HSE06": 0.68, "DD-r²SCAN": 0.78, "HISS": 0.88, "r²SCAN": 0.56}, "phonon_energy_meV": {"HSE06": 26, "DD-r²SCAN": 27, "HISS": 41, "r²SCAN": 24}, "Huang_Rhys_factor": {"HSE06": 19.0, "DD-r²SCAN": 22.0, "HISS": 18.0, "r²SCAN": 15.0}}], "electron_capture": {"reaction": "F_O–O_i(-1) + e⁻ → F_O–O_i(-2)", "centre": "repulsive", "energy_released_eV": {"HSE06": 0.21, "DD-r²SCAN": 0.54, "HISS": 0.36, "r²SCAN": -0.05}, "barrier_rests_on_an_extended_curve_in": "DD-r²SCAN and r²SCAN", "barrier_on_the_curves_eV": {"DD-r²SCAN": 0.02, "HISS": 0.09}, "Marcus's_barrier_eV": {"HSE06": 0.12, "DD-r²SCAN": 0.04, "HISS": 0.09, "r²SCAN": 0.2}, "absorbed_light_that_frees_the_carrier_eV": {"HSE06": 1.19, "DD-r²SCAN": 1.6, "HISS": 1.37, "r²SCAN": 0.77}, "direct_multiphonon_cross_section_at_300_K_cm²": {"HSE06": 9.5e-18, "DD-r²SCAN": 2e-16, "HISS": 8.1e-18, "r²SCAN": 2e-19}, "its_range_among_the_hybrids_in_decades": 1.4, "in_HSE06": {"coupling_eV_per_u½Å": 0.036, "coupling_taken_at": "F_O–O_i(-2)", "Sommerfeld_factor_at_300_K": 0.015, "coefficient_at_300_K_cm³_per_s": 8.2e-11, "cross_section_cm²": {"150 K": 7.8e-19, "450 K": 3.3e-17}, "its_activation_energy_near_300_K_eV": 0.09}}, "hole_capture": {"reaction": "F_O–O_i(-2) + h⁺ → F_O–O_i(-1)", "centre": "attractive", "energy_released_eV": {"HSE06": 5.41, "DD-r²SCAN": 5.79, "HISS": 6.13, "r²SCAN": 4.52}, "barrier_on_the_curves_eV": {"HSE06": "over 2.5", "DD-r²SCAN": "over 2.5", "HISS": "over 2.5", "r²SCAN": "over 2.5"}, "Marcus's_barrier_eV": {"HSE06": "over 2.5", "DD-r²SCAN": "over 2.5", "HISS": "over 2.5", "r²SCAN": "over 2.5"}, "emitted_light_eV": {"HSE06": 4.43, "DD-r²SCAN": 4.73, "HISS": 5.13, "r²SCAN": 3.69}, "its_width_at_0_K_eV": {"HSE06": 0.51, "DD-r²SCAN": 0.53, "HISS": 0.55, "r²SCAN": 0.5}, "doubts_on_the_cross_section": "In HSE06 the capture releases over three times its relaxation energy, where one vibration gives far too little, and other routes usually take over. An attractive centre often captures much faster through its hydrogen-like states.", "direct_multiphonon_cross_section_at_300_K_cm²": {"HSE06": "under 1e-24", "DD-r²SCAN": "under 1e-24", "HISS": "under 1e-24", "r²SCAN": "under 1e-24"}, "in_HSE06": {"coupling_eV_per_u½Å": 0.0095, "coupling_taken_at": "F_O–O_i(-2)", "Sommerfeld_factor_at_300_K": 18.0}}, "agreement_between_methods": {"the_level_lies": {"in the gap's upper half": "HSE06, DD-r²SCAN and HISS", "outside the gap": "r²SCAN"}, "the_lower_barrier_on_the_curves_is": {"the electron's": "HSE06, DD-r²SCAN, HISS and r²SCAN"}, "the_electron's_capture_is": {"not inverted": "HSE06, DD-r²SCAN, HISS and r²SCAN"}, "the_hole's_capture_is": {"inverted": "HSE06, DD-r²SCAN, HISS and r²SCAN"}, "range_of_λ_among_the_hybrids_as_percent_of_its_mean": 12}, "atoms_in_HSE06": {"orbital_that_takes_the_carrier": "By Löwdin's projections at x = 0.5 and one k-point, which can make like atoms differ, it has 44% on Zr1 (mostly d) and 23% on Zr2 (mostly d), and 4% on the half of the atoms that is furthest from the defect.", "bonds_and_near_distances_that_change_most_Å_from_-1_to_-2": ["Zr1–Zr2 3.66 → 3.43", "Zr1–O12 2.328 → 2.507", "Zr1–O1 2.533 → 2.402", "Zr1–O10 2.082 → 2.200", "Zr1–F1 2.283 → 2.191", "O7–Zr1 2.105 → 2.193", "O11–Zr2 2.152 → 2.230"], "columns": "atom | place at x = 0, in Å from the defect's middle | move to x = 1, in Å | moments at x = 0 and 1, in μB | Bader charges likewise", "nearest_atoms": ["F1 | 0.00 0.00 0.00 | -0.03 0.00 0.03 | 0.00 0.02 | -0.81 -0.81", "Hf1 | -0.04 -0.37 2.13 | -0.01 -0.01 0.04 | 0.00 0.01 | 2.79 2.78", "O1 | 0.77 1.14 -1.75 | 0.01 -0.06 -0.04 | 0.00 0.03 | -1.35 -1.37", "Zr1 | 2.23 -0.37 -0.33 | -0.11 0.12 0.02 | 0.00 0.44 | 2.74 2.43", "Zr2 | -0.34 2.24 -0.37 | 0.06 -0.04 0.02 | 0.00 0.22 | 2.75 2.61", "O2 | -0.93 1.42 1.60 | 0.02 0.00 0.05 | 0.00 0.00 | -1.36 -1.37", "O3 | 1.06 -1.88 0.93 | -0.03 0.00 0.01 | 0.00 0.00 | -1.38 -1.38", "O4 | -1.71 -1.44 0.90 | -0.01 -0.01 0.00 | 0.00 0.00 | -1.37 -1.37", "O5 | 1.77 0.61 1.51 | -0.01 -0.05 0.18 | 0.00 0.03 | -1.37 -1.39", "O6 | -1.42 -1.36 -1.71 | -0.02 0.01 0.00 | 0.00 0.00 | -1.39 -1.39", "O7 | 1.20 -1.62 -1.68 | -0.05 -0.04 -0.01 | 0.00 0.01 | -1.39 -1.41", "O8 | -2.10 1.29 -1.12 | 0.00 -0.01 0.00 | 0.00 0.01 | -1.37 -1.38", "Zr3 | -0.40 -2.70 -0.38 | 0.00 0.01 -0.01 | 0.00 0.01 | 2.74 2.74", "O9 | 3.15 1.29 -1.03 | 0.06 0.04 -0.07 | 0.00 0.03 | -1.36 -1.38", "O10 | 3.63 -1.35 0.86 | 0.01 0.02 0.00 | 0.00 0.01 | -1.38 -1.39", "O11 | -1.37 3.62 -1.66 | 0.00 0.01 -0.01 | 0.00 0.00 | -1.39 -1.40", "O12 | 3.84 -1.37 -1.68 | 0.02 -0.02 -0.04 | 0.00 0.01 | -1.39 -1.38", "Zr4 | 4.92 2.32 -0.38 | -0.01 0.01 -0.02 | 0.00 0.01 | 2.74 2.73"]}, "curves_in_HSE06": {"columns": "x | Q in u½Å | the cell's energy in eV above its own minimum, of F_O–O_i(-1) | of F_O–O_i(-2). Brackets mark a point that the curve leaves out, as one charge's electrons are changing their state there or before it, and a dash one that wasn't obtained.", "points": ["-1.83 | -4.59 | 2.618 | (2.872)", "-1.36 | -3.43 | 1.413 | (1.698)", "-0.91 | -2.28 | 0.609 | (0.922)", "-0.45 | -1.12 | 0.144 | (0.480)", "0.00 | 0.00 | 0.000 | (0.324)", "0.25 | 0.63 | 0.044 | 0.234", "0.50 | 1.26 | 0.175 | 0.115", "0.75 | 1.88 | 0.391 | 0.031", "1.00 | 2.51 | 0.691 | 0.000", "1.54 | 3.87 | 1.620 | 0.161", "2.03 | 5.10 | 2.803 | 0.615", "2.53 | 6.36 | 4.334 | 1.410", "3.05 | 7.66 | 6.258 | 2.609"]}, "host_crystal": {"primitive_cell_Å": ["0.0000 5.0511 0.0000", "-0.0077 0.0000 5.0781", "5.2654 0.0000 -0.0080"], "supercell_matrix": [[-2, 1, -1], [1, -2, -1], [-1, -2, 1]], "nearest_image_Å": 12.5, "means_over_directions_in_r²SCAN": {"optical_permittivity": 4.88, "static_permittivity": 23.6, "mean_longitudinal_optical_phonon_meV": 83}, "masses_of_one_band_and_valley_in_HSE06": {"electron": {"density_of_states": 1.8, "harmonic_mean": 1.8}, "hole": {"density_of_states": 2.5, "harmonic_mean": 1.7}}}, "notes_on_the_results": {"notes_with_values_in_HSE06_unless_they_name_another_method": ["In F_O–O_i(-1), F has left its site.", "In F_O–O_i(-2), F has left its site.", "F_O–O_i(-2) is never the lowest charge (a negative U), by at least 0.15 eV: -1 and -3 are equal at 5.25 eV from the valence band's edge.", "In r²SCAN the level lies outside the gap, so one of the two charges would give up its carrier to a band.", "With no defect, this host traps electrons in HSE06, and this level is little deeper than that, if at all. "]}, "run_times": ["HSE06 relaxation and search for lower electronic states in our DFT code, 3 runs (145 atoms): 28 to 29 s each on one H100.", "HSE06 in our DFT code: both charges' relaxations, the points of both curves, and the searches for lower electronic states (145 atoms): 269 s on one H100.", "HSE06 relaxation of the perfect supercell, and band edges in the primitive cell, in our DFT code (144 atoms): 24 s on one H200.", "HSE06 electron–phonon couplings with the band edges in our DFT code (145 atoms): 103 s on one H100.", "DD-r²SCAN in our DFT code: both charges' relaxations, the points of both curves, and the searches for lower electronic states (145 atoms): 300 s on one H100.", "DD-r²SCAN relaxation of the perfect supercell, and band edges in the primitive cell, in our DFT code (144 atoms): 31 s on one H200.", "HISS in our DFT code: both charges' relaxations, the points of both curves, and the searches for lower electronic states (145 atoms): 270 s on one H100.", "HISS relaxation of the perfect supercell, and band edges in the primitive cell, in our DFT code (144 atoms): 34 s on one H200.", "r²SCAN in our DFT code: both charges' relaxations, the points of both curves, and the searches for lower electronic states (145 atoms): 1,020 s on 32 vCPUs (Intel Xeon 6975P-C).", "r²SCAN relaxation of the perfect supercell, and band edges in the primitive cell, in our DFT code (144 atoms): 30 s on 32 vCPUs (AMD EPYC)."]}